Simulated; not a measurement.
{"defect": "interstitial O", "place": "0.9 Å into the amorphous HfO₂ from interface 2, the first interface of SiO₂ with HfO₂", "stack": "HfO₂/SiO₂ on Si(001)", "series": ["interstitial O in a stack of HfO₂/SiO₂ on Si(001), by its depth at interface 2, the first interface of SiO₂ with HfO₂"], "model": "The clean cell has 289 atoms and is 10.9 × 10.9 Å in the plane. It repeats 16 Å of Si, 6 Å of amorphous SiO₂, 10 Å of amorphous HfO₂ and 6 Å of amorphous SiO₂, with no vacuum. The cell is a periodic stack of 16 Å of Si(001), at its own r²SCAN lattice in the plane, and 10 Å of amorphous HfO₂, of about 9.5 g/cm³, with 6 Å of amorphous SiO₂ between them on each side. The channel's two faces have 24 Si–O and 4 Si–H bonds, and 2 Si–Si between their own atoms. The film has just enough oxygen to close every shell. The learned potentials NEP89 and PET-MAD melted the film and cooled it over about 160 ps, with restraints that kept the faces' chosen bonds, the layers and a small dipole, and kept it from crystallising. It was chosen from several such quenches for a clean gap and a weak field in the channel, in r²SCAN. r²SCAN made and undid 24 defects in it, to let it settle, and relaxed its atoms and its period. A real interface has many local structures, and this is only one model.", "method": "Plane-wave PAW DFT in our DFT code, with waves that fade out about a cutoff of 510 eV and end at 561, the one k-point (¼, ¼, ¼) and 0.01 eV of Gaussian smearing. The meta-GGA r²SCAN and the screened hybrid HSE06 each relaxed all the atoms, at a fixed lattice. The learned potential PET-MAD, which knows no charge, relaxed 118 starts near this site and proposed 32 forms. Rough neutral single points, and then the relaxed states' orbitals, suggested which charges could be stable with the Fermi level between about -1.6 and 2.7 eV on HSE06's scale below. No charge past ±4 was tried, nor past ±2 in a cell that differs from the clean one only by an O atom or an added H. r²SCAN relaxed the likeliest forms, and some that were built by rule, with the charge 0, −1 or −2. In each charge that it held, it also relaxed any new form among the lowest two that another learned potential found from those forms and 32 or more distortions. That search had two rounds, whose starts and forms are counted together, repeats included. The second had more and other distortions, and handed up to twice as many forms to r²SCAN. HSE06 relaxed the lowest of them and further starts, with the charge 0, −1 or −2. Each charge's lowest state was then solved again, in every functional, with a free spin and a search for lower electronic states. A charge counts only if it stays at the defect. Its periodic images are removed by this study's own solution of Komsa and Pasquarello's model, with a Gaussian charge and a fitted dipole between layers of calculated permittivity, lined up at the far atoms. As a check, HSE06 relaxed each state again in a cell of twice the area, without that search. A layer's band edges are calculated apart, in the same functional on a k-mesh, and lined up by the potential at its inner atoms. They are the bulk material's, and lack a thin layer's confinement, though a monolayer's are those of the lone sheet. A crystal's have r²SCAN's shift from spin–orbit coupling, which nothing else has, and a glass's lie in the tails of its bands. No energy has vibrations or temperature.", "known_errors": "Against 10 measured levels of dangling bonds at Si and SiC under SiO₂, HSE06 was 0.58 eV off on average (28% of the gap). That failed our check, as it did no better between like cases than predicting no change. On Si its +1/0 levels were on average 0.31 eV too low (28%), and its 0/−1 levels 0.13 eV too high (12%). Against 46 measured levels of main-group defects in bulk crystals, placed in the middle of such stacks' channels, HSE06 gave a value for 43, and was 0.13 eV off on average (7% of the gap). That missed our marks, but beat predicting no change between like cases. Against 24 measured levels of transition metals placed likewise, HSE06 was 0.18 eV off on average (13% of the gap). That passed our check. Against 9 measured levels in insulators, which are less surely assigned, HSE06 gave a value for 7, and was 0.54 eV off on average (8% of the insulator's calculated gap), mostly too low. That missed our marks, but beat predicting no change between like cases. Against 36 measured valence offsets at insulators, HSE06 was 0.73 eV off on average (36% of their size), mostly too low. That missed our marks, but beat predicting no change between like cases. HSE06's isotropic hyperfine couplings were a median of 22% from 9 measured ones. That missed our marks, but beat predicting no change between like cases. This stack's HSE06 barrier for holes from Si into amorphous SiO₂, as a mean over its interfaces, is 0.61 eV (14%) under the median of 4 laboratories' measurements. This stack's HSE06 barrier for holes from amorphous HfO₂ into amorphous SiO₂, as a mean over its interfaces, is 0.54 eV (53%) under the median of 2 laboratories' measurements. This stack's HSE06 barrier for electrons from the valence edge of Si into amorphous SiO₂, as a mean over its interfaces, is 0.63 eV (15%) under the median of 2 laboratories' measurements. A 4×4 k-mesh moved r²SCAN's formation energies of seven defects by up to 0.03 eV (about 1%) in a stack on Si that is 12 Å wide, and a Si vacancy's by 0.18 eV (about 5%) in one of 11 Å. The search for forms had one round unless the method says two, and it can miss a lower one, above all in a glass. After one round, a harder search put some charge over 0.1 eV lower in r²SCAN in 18 of 70 random defects, by 0.55 eV on average (19% of those formation energies) and up to 1.3. After two, a third round did so in 8 of 50 others, by 0.47 eV on average (23% of those formation energies) and up to 1.0. A state with fewer than two unpaired electrons had our DFT code's light search for lower electronic states, and its standard one lowered none of 180 such states. In 139 defects, VASP's r²SCAN levels on the same structures differed by 0.02 eV on average (0.8% of the first layer's HSE06 gap).", "notes": ["In HSE06 these atoms have left their sites in the clean stack, by up to 1.6 Å: in charge 0, O264. The energies and levels of such a charge include that rearrangement.", "In HSE06's charge −2 the stack has rebonded well beyond the defect, and an atom over 5 Å away has moved by over 1 Å. Its energy and levels include that rearrangement.", "In HSE06's charge −1 the added atom has displaced one of the stack's own, which leaves O264 as the interstitial. ", "In HSE06's charge −2 the added atom has pushed one of the stack's own over 2 Å away. The place given is the added atom's, and the trap may lie several Å from it.", "In HSE06's charge 0 and −2 the atoms that have moved or rebonded reach nearly or right across the cell, so that form may need its own periodic images. ", "The defect may have further levels in its own layer's wider gap, since a charge whose orbital lies in the bands of Si can't be kept on it here.", "In charge −1 it lies 1.5 Å into the amorphous SiO₂ from interface 2, the first interface of SiO₂ with HfO₂.", "In charge −2 it lies 0.4 Å into the amorphous SiO₂ from interface 2, the first interface of SiO₂ with HfO₂.", "At a level outside the gap of Si, one of the two charges would in time give its carrier to those bands. It stays at the defect here, since this thin cell's gap is wider or its own atoms hold it."], "conventions": "Edges, levels and orbitals count from each functional's own valence edge of Si, where that layer comes nearest to the defect. A formation energy has the Fermi level there, and exchanges atoms with O₂ molecules. Atoms keep their numbers in the clean stack. The near atoms' places count from the defect's centre, with z across the layers. Each is at its periodic image nearest that, so a bond may cross the cell's edge. An IAO charge is an atom's charge in our DFT code's intrinsic atomic orbitals. A distortion includes any shift of whole layers against each other, which so small a cell can exaggerate.", "band_edges_eV": {"HSE06": {"Si": {"valence": 0.0, "conduction": 1.13}, "amorphous SiO₂": {"valence": -3.5, "conduction": 3.97}, "amorphous HfO₂": {"valence": -3.19, "conduction": 2.36}}, "HISS": {"Si": {"valence": 0.0, "conduction": 1.41}, "amorphous SiO₂": {"valence": -4.02, "conduction": 4.52}, "amorphous HfO₂": {"valence": -3.62, "conduction": 2.74}}, "TASK": {"Si": {"valence": 0.0, "conduction": 1.0}, "amorphous SiO₂": {"valence": -3.25, "conduction": 5.24}, "amorphous HfO₂": {"valence": -2.93, "conduction": 2.39}}, "r²SCAN": {"Si": {"valence": 0.0, "conduction": 0.76}, "amorphous SiO₂": {"valence": -2.91, "conduction": 3.45}, "amorphous HfO₂": {"valence": -2.68, "conduction": 1.77}}, "G₀W₀ from HSE06, in the bulk crystal, on HSE06's scale, with no like correction to the defect's levels": {"known_error": "G₀W₀'s edges aren't shown to be better than the hybrids'.", "Si": {"valence": -0.55, "conduction": 0.86}}}, "lowest held charges as the Fermi level rises through the gap of Si": {"HSE06": ["−2"], "HISS": ["−2"], "TASK": ["−2"], "r²SCAN": ["−2"]}, "charge_transition_levels": [{"charges": "0/−1", "eV": {"HSE06": -0.36, "HISS": -0.28, "TASK": -0.46, "r²SCAN": -0.84}, "against Si": {"under the valence edge": ["HSE06", "HISS", "TASK", "r²SCAN"]}, "in_HSE06": {"both_charges_can_be_the_lowest": false, "mass_weighted_distortion_angstrom_root_u": 13.7, "note": "The two charges differ in their bonds, so the distortion and any relaxation energy include that rebonding, which may have a barrier.", "from the edges of Si, eV": {"over_valence": -0.36, "under_conduction": 1.48}, "from the edges of amorphous SiO₂, eV": {"over_valence": 3.14, "under_conduction": 4.33}, "from the edges of amorphous HfO₂, eV": {"over_valence": 2.84, "under_conduction": 2.72}}}, {"charges": "0/−2", "eV": {"HSE06": -1.0, "HISS": -0.86, "TASK": -1.56, "r²SCAN": -1.37}, "against Si": {"under the valence edge": ["HSE06", "HISS", "TASK", "r²SCAN"]}, "in_HSE06": {"both_charges_can_be_the_lowest": true, "mass_weighted_distortion_angstrom_root_u": 20.6, "note": "The two charges differ in their bonds, so the distortion and any relaxation energy include that rebonding, which may have a barrier.", "from the edges of Si, eV": {"over_valence": -1.0, "under_conduction": 2.13}, "from the edges of amorphous SiO₂, eV": {"over_valence": 2.5, "under_conduction": 4.97}, "from the edges of amorphous HfO₂, eV": {"over_valence": 2.19, "under_conduction": 3.36}}}, {"charges": "−1/−2", "eV": {"HSE06": -1.65, "HISS": -1.43, "TASK": -2.65, "r²SCAN": -1.91}, "against Si": {"under the valence edge": ["HSE06", "HISS", "TASK", "r²SCAN"]}, "in_HSE06": {"both_charges_can_be_the_lowest": false, "mass_weighted_distortion_angstrom_root_u": 21.3, "note": "The two charges differ in their bonds, so the distortion and any relaxation energy include that rebonding, which may have a barrier.", "from the edges of Si, eV": {"over_valence": -1.65, "under_conduction": 2.77}, "from the edges of amorphous SiO₂, eV": {"over_valence": 1.86, "under_conduction": 5.62}, "from the edges of amorphous HfO₂, eV": {"over_valence": 1.55, "under_conduction": 4.01}}}], "U = E(q+1) + E(q−1) − 2E(q), in eV, by q": {"−1": {"HSE06": -1.29, "HISS": -1.15, "TASK": -2.19, "r²SCAN": -1.08}}, "to_add_to_HSE06's_formation_energies_eV": {"with O from amorphous SiO₂ that is in equilibrium with the element Si": 4.29, "with O from amorphous HfO₂ that is in equilibrium with the element Hf": 5.2}, "agreement_of_the_functionals": {"formation_energies_of_one_sign": "3 of 3"}, "run_times": ["r²SCAN relaxation in our DFT code, 26 runs (289 to 290 atoms): 156 to 2,037 s each on 16 vCPUs (AMD EPYC, AMD EPYC 9755, Intel Xeon).", "search of the defect's forms with the learned potential PET-MAD, 2 runs (290 atoms): 871 to 957 s each on 16 vCPUs (AMD EPYC).", "r²SCAN single point with a search for lower states in our DFT code, 5 runs (289 to 290 atoms): 184 to 676 s each on 32 vCPUs (AMD EPYC, Intel Xeon).", "r²SCAN rough single points on the proposed forms in our DFT code, 7 runs (290 atoms): 182 to 616 s each on 16 vCPUs (AMD EPYC, Intel Xeon).", "relaxations with a learned potential, and not DFT, 6 runs (290 atoms): 11 to 21 s each on one shared H100.", "HSE06 relaxation in our DFT code, 5 runs (289 to 290 atoms): 360 to 1,364 s each on 32 vCPUs (AMD EPYC, Intel Xeon).", "HSE06 single point with a search for lower states in our DFT code, 4 runs (289 to 290 atoms): 74 to 80 s each on one H100.", "HISS single point with a search for lower states in our DFT code, 3 runs (290 atoms): 92 to 114 s each on one H100.", "HISS single point with a search for lower states in our DFT code (289 atoms): 100 s on one H200.", "TASK single point with a search for lower states in our DFT code, 3 runs (290 atoms): 20 to 26 s each on one H100.", "TASK single point with a search for lower states in our DFT code (289 atoms): 215 s on 32 vCPUs (AMD EPYC).", "r²SCAN relaxation in our DFT code (289 atoms): 37 s on one H100.", "HSE06 relaxation in our DFT code (578 atoms): 81 s on one H200.", "HSE06 relaxation in our DFT code, 3 runs (579 atoms): 87 to 219 s each on one H100."]}